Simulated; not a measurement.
{"formula": "Mn2CoGa", "space_group": "Imm2", "property": "orbital make-up of the electronic states", "method": {"name": "r²SCAN, with Löwdin's projections of the states", "program": "our DFT code", "known_error": "In our tests on 61 crystals, our DFT code and VASP agreed within 0.05 eV on a centre and 1 point on a share nine times in ten, but another choice of orbitals often changes a share by 10 to 60% of itself, and typically moves a centre by 0.1 eV, or by 0.3 for an early metal's d and 0.7 for a metal's p."}, "notes": ["Our DFT code projects the states on free atoms' orbitals, made orthogonal by Löwdin's method, and our own script averages over energy, so counts and shares are approximate.", "A shell's centre is the mean energy of the middle 80% of its filled states, over all its element's atoms, and its marks are the means around their 10% and 90% points. Its count includes its share of the bonds, so a formally empty shell has one too.", "Energies are from the Fermi level, and states are counted down to −12 eV, or −17 for Ga 4s and Ga 4p. A shell may have gaps between its marks, so its centre is a mean and needn't be a level. Weight in a distant band can pull a mark far out, and the centre too.", "Densities of states are of both spins, and are converged to about 5%, except beside narrow peaks and in dips. Those at the Fermi level are averaged over about 0.1 eV, so beside a steep edge they take in its tail.", "The rest of the states lies in shells that aren't named, such as most elements' outer s, or in no orbital, as between the atoms. Most metals' empty p shells aren't projected on, so their neighbours' counts and shares take in part of that weight.", "The remaining notes are on the crystal's structure and ground state.", "r²SCAN can give a metal moments that are too large, or that the real one lacks, and can choose the wrong order.", "r²SCAN's large moments on Mn made several metals' volumes over 5% too large in our tests."], "caution": "The crystal's structure or ground state is in some doubt; see the notes after the results.", "structure": {"cell": {"a": 3.131, "b": 4.134, "c": 8.096}, "sites": [["Mn", "2a", 0, 0, 0], ["Mn", "2b", 0, 0.5, 0.2465], ["Co", "2a", 0, 0, 0.5008], ["Ga", "2b", 0, 0.5, 0.759]], "relaxed_in": "r²SCAN", "starting_structure": "a calculated one from the Materials Project"}, "values": {"filled_shells": {"Mn 3d": {"electrons_per_atom": 5.7, "centre_eV": -3.02, "lower_mark_eV": -4.7, "upper_mark_eV": -1.2}, "Co 3d": {"electrons_per_atom": 7.8, "centre_eV": -2.43, "lower_mark_eV": -4.3, "upper_mark_eV": -1.2}, "Ga 4s": {"electrons_per_atom": 1.3, "centre_eV": -7.53, "lower_mark_eV": -9.7, "upper_mark_eV": -2.8}, "Ga 4p": {"electrons_per_atom": 2.8, "centre_eV": -3.8, "lower_mark_eV": -6.9, "upper_mark_eV": -1.0}}, "states_at_the_fermi_level_per_eV_per_atom": 0.29, "mean_states_per_eV_per_atom_in_ranges_from_the_fermi_level": {"−1.5 to 0 eV": 0.64, "−0.3 to 0 eV": 0.35, "0 to 0.3 eV": 0.39, "0 to 1.5 eV": 0.69}, "shares_at_the_fermi_level_percent": {"Mn 3d": 48, "Co 3d": 23, "Ga 4p": 14, "Ga 4s": 2, "the rest": 13}, "states_at_the_fermi_level_per_eV_per_atom_of_its_element": {"Mn 3d": 0.28, "Co 3d": 0.26, "Ga 4s": 0.018, "Ga 4p": 0.16}}, "ground_state": {"method": "r²SCAN", "program": "our DFT code", "energy_above_hull_meV_per_atom": 0, "magnetic_order": "antiferromagnetic"}, "notes_on_the_results": {"notes": ["Within 1.5 eV of the Fermi level the density of states, per eV and atom and averaged over about 0.1 eV, is highest (1.46) at the lower end of that range. Within 1.5 eV of the Fermi level it is lowest (0.28) at −0.05 eV.", "The remaining notes are on the crystal's structure and ground state.", "The crystal's relaxation began in space group F-43m with 4 atoms in the primitive cell, and didn't keep that symmetry.", "Against the structure on which the magnetic orders were first compared, the lowest one's relaxation strains the crystal by up to 35.4% and shifts atoms by up to 0.05 Å."]}, "run_times": {"this_property": ["Our DFT code, r²SCAN single point with density of states (8 atoms, 495 k-points, 2,688-point k-mesh for the density of states, spin-polarised): 45 s on 16 vCPUs (Intel Xeon)."]}}